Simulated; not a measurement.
{"formula": "Ba2MgPd3As4", "space_group": "P-4m2", "property": "plasma frequency and Fermi velocity", "method": {"name": "r²SCAN", "program": "The DFT code and BoltzTraP2 26.3.1", "known_error": "In our tests on 28 metals, its plasma frequencies missed the measured ones by 13% in the median and were mostly too high, most of all in the magnets Fe and FeSn, at 1.7 and 2.6 times the measured."}, "notes": ["BoltzTraP2 interpolated the bands from 616 irreducible k-points. The sums over the Fermi surface are at 300 K, without spin–orbit coupling. The plasma frequency is Drude's, unscreened. All electrons are taken to have one mean free path λ, which isn't calculated. Correlations that make electrons heavier are left out."], "structure": {"cell": {"a": 4.523, "c": 10.642}, "sites": [["Ba", "2g", 0, 0.5, 0.2593], ["Mg", "1a", 0, 0, 0], ["Pd", "1b", 0.5, 0.5, 0], ["Pd", "2g", 0, 0.5, 0.611], ["As", "1c", 0.5, 0.5, 0.5], ["As", "1d", 0, 0, 0.5], ["As", "2g", 0, 0.5, 0.8608]], "relaxed_in": "r²SCAN", "starting_structure": "a calculated one from the Alexandria database"}, "values": {"plasma_frequency_eV": 3.48, "rms_fermi_velocity_1e5_m_per_s": 5.6, "resistivity_times_mean_free_path_1e-16_ohm_m2": 23.6, "lowest_plasma_frequency_eV": 2.11, "highest_plasma_frequency_eV": 4.0, "resistivity_times_mean_free_path_along_best_axis_1e-16_ohm_m2": 18.1, "resistivity_times_mean_free_path_along_worst_axis_1e-16_ohm_m2": 60.3}, "ground_state": {"method": "r²SCAN", "program": "dft", "energy_above_hull_meV_per_atom": 33, "magnetic_order": "none"}, "notes_on_the_results": {"notes": ["The plasma frequency is 4.00 eV in the ab plane and 2.11 along c, with a root mean square of 3.48. On their own k-mesh, these sums have 0.32 states per eV and atom at the Fermi level.", "The resistivity times λ is 18.1 × 10⁻¹⁶ Ω m² in the ab plane and 60.3 along c, with a harmonic mean of 23.6."]}, "run_times": {"this_property": ["r²SCAN single point with band energies (10 atoms, 196 k-points, bands at 42 k-points): 30 s on 4 vCPUs (AMD EPYC).", "r²SCAN single point with band energies, 6 runs (10 atoms, 196 k-points): from 13 s (bands at 234 k-points) to 37 s (bands at 320 k-points) on 16 vCPUs (AMD EPYC), summing to 2.6 min.", "BoltzTraP2, band interpolation and Boltzmann transport, 4 runs (10 atoms, 5 bands): from 4 s (42 irreducible k-points) to 8 s (616 irreducible k-points) on 4 vCPUs (AMD EPYC), summing to 23 s.", "Together these used 45 vCPU-minutes."]}}